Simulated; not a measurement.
{"formula": "LiNb10O18", "space_group": "P2_1/c", "property": "surface energy and work function", "of": {"face": "(0 0 1)", "termination": "half a plane of O, with O at 0.26 Å, Nb at 0.73 Å, half a plane of O at 1.02 Å, Nb at 1.30 Å, 2 O at 1.52 Å, Nb at 1.74 Å, O at 1.87 Å, O at 2.06 Å, O at 2.26 Å, Nb at 2.38 Å, O at 2.59 Å, Nb at 2.77 Å, Li at 2.94 Å, Nb at 3.11 Å, O at 3.29 Å, Nb at 3.50 Å, O at 3.62 Å, O at 3.82 Å, O at 4.01 Å, Nb at 4.14 Å, 2 O at 4.36 Å, Nb at 4.57 Å and 2 O at 4.83 Å beneath it as cut"}, "method": {"name": "r²SCAN on a slab", "program": "dft", "known_error": "In our r²SCAN tests, work functions were 0.2 eV too low on average and up to 0.7 (37 faces of 16 crystals), and five elements' mean surface energies within 21% of measurement; compounds' are untested."}, "notes": ["The surface stress is rough: in our test on one face of a metal, it went from 0.8 to 1.9 N/m with the mesh and the thickness.", "The cut isn't flat, but goes round some atoms.", "The cut breaks 13.5 Nb–O (1.94 to 2.16 Å) and 5.4 Li–O (2.90 to 2.93 Å) bonds per nm², for the two new faces together.", "The slab is bare and stoichiometric. A learned potential (PET-OMat) chose its cut and starting positions, from which r²SCAN relaxed it, with its middle held. A reconstruction may have been missed, and no other thickness was tried."], "caution": "Some of these results are doubtful; see the notes after them.", "structure": {"cell": {"a": 7.895, "b": 9.393, "c": 10.229, "beta": 110.25}, "sites": [["Li", "2a", 0, 0, 0], ["Nb", "4e", 0.0065, 0.1154, 0.6704], ["Nb", "4e", 0.1762, 0.6259, 0.1252], ["Nb", "4e", 0.1979, 0.1251, 0.4823], ["Nb", "4e", 0.3927, 0.1104, 0.2695], ["Nb", "4e", 0.3856, 0.6388, 0.4414], ["O", "4e", 0.0118, 0.2391, 0.85], ["O", "4e", 0.1913, 0.7449, 0.4637], ["O", "4e", 0.2012, 0.0021, 0.3001], ["O", "4e", 0.1947, 0.5145, 0.3062], ["O", "4e", 0.2038, 0.2461, 0.1455], ["O", "4e", 0.4102, 0.0087, 0.0916], ["O", "4e", 0.3975, 0.5034, 0.1114], ["O", "4e", 0.4126, 0.7292, 0.2793], ["O", "4e", 0.4218, 0.2377, 0.4291]], "relaxed_in": "r²SCAN", "starting_structure": "a calculated one from the Materials Project", "slab": {"atoms": 116, "thickness_A": 19.2, "surface_cell": {"a": 7.89, "b": 9.39, "gamma": 90.0}}}, "values": {"surface_energy_J_per_m2": 1.31, "work_function_eV": 4.59, "tensile_surface_stress_averaged_over_directions_N_per_m": -1.3, "outer_atoms_move_out_from_slab_middle_A": {"O": -0.03}}, "ground_state": {"method": "r²SCAN", "program": "dft", "energy_above_hull_meV_per_atom": 32, "magnetic_order": "none", "kind_of_order_is_decided_in_this_method": false}, "notes_on_the_results": {"notes": ["Relaxing forms new Li–O bonds of 1.80 Å in place of severed ones.", "It moves Li atoms by up to 2.2 Å, so the values are of a face that has rearranged, and may no longer end as it was cut.", "Relaxed in a learned potential, the crystal itself gains a little by distorting, which may have lowered this surface energy by up to 0.08 J/m².", "The remaining notes are on the crystal's structure and ground state.", "The magnetic order is undecided, since the lowest states are too close to rank with confidence.", "The ground state's Fermi level lies about 0.3 eV above a gap of about 0.4 eV, with 2 electrons between them for every 58 atoms."]}, "run_times": {"this_property": ["The learned potential PET-OMat, first guess at the structure, which DFT may not use (58 atoms): 11 s on 4 vCPUs (Intel Xeon).", "The learned potential PET-OMat, screening and relaxations of candidate slabs, 6 runs: from 9 s (at most 112 atoms) to 21 min (at most 200 atoms, 12 faces) on 16 vCPUs, summing to 27 min.", "r²SCAN relaxation in a fixed cell, 4 runs (116 atoms, cell with vacuum): from 7.8 min (15 k-points, 8 steps) to 14 min (20 k-points, 18 steps) on 16 vCPUs (Intel Xeon), summing to 48 min.", "r²SCAN single point, 7 runs: from 93 s (58 atoms, 280 k-points) to 12 min (116 atoms, 42 k-points, cell with vacuum) on 16 vCPUs, summing to 38 min.", "Together these used 30 vCPU-hours.", "These runs were for 4 cuts of its faces together."]}}